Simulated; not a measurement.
{"formula": "Y6ZnS4", "space_group": "Cmcm", "property": "Bader charges", "method": {"name": "r²SCAN, with Bader's analysis of the density", "program": "our DFT code", "known_error": "In our tests on over 100 crystals, our DFT code's and VASP's mean charges of an element differed by 0.01 e in the median, and by about 0.3 e at most, in perchlorates, where our DFT code's match a calculation with all the electrons."}, "notes": ["Sites are numbered by element in the order of the structure's list, and are given only where an element's atoms differ by 0.05 e or more.", "A Bader charge is not an oxidation state: in a salt it's usually smaller, and in an alloy it also counts how the atoms share the space.", "Our own script averages the atoms' charges, and gives any maximum of the density on a bond between two like atoms of a non-metal or metalloid to those atoms.", "Electrons between the atoms, as in an electride, count as an atom's unless the density has a maximum there."], "structure": {"cell": {"a": 3.911, "b": 12.909, "c": 20.039}, "sites": [["Y", "4a", 0, 0, 0], ["Y", "4c", 0, 0.1654, 0.25], ["Y", "8f", 0, 0.2726, 0.5863], ["Y", "8f", 0, 0.4543, 0.1627], ["Zn", "4c", 0, 0.8387, 0.25], ["S", "8f", 0, 0.0905, 0.1225], ["S", "8f", 0, 0.3617, 0.0396]], "relaxed_in": "r²SCAN", "starting_structure": "a calculated one from the Alexandria database"}, "values": {"mean_charges_e": {"Y": 1.53, "Zn": -2.25, "S": -1.73}, "charges_of_unlike_sites_e": {"Y1": 1.75, "Y2": 1.39, "Y3": 1.67, "Y4": 1.35}, "mean_basin_volumes_Å3": {"Y": 17.9, "Zn": 37.9, "S": 26.9}}, "ground_state": {"method": "r²SCAN", "program": "our DFT code", "energy_above_hull_meV_per_atom": 0, "magnetic_order": "none"}, "run_times": {"this_property": ["Our DFT code, r²SCAN single point with Bader charges (22 atoms, 216 k-points): 27 s on 16 vCPUs (AMD EPYC)."]}}